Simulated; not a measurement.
{"formula": "Ir3GaAl2", "space_group": "P4/mmm", "property": "Mössbauer parameters", "of": {"nucleus": "193Ir"}, "method": {"name": "r²SCAN", "program": "dft", "known_error": "These runs use's own PAW data, which differ from the ground state's."}, "notes": ["Spin–orbit coupling is left out, which can move the gradients at and beside Ir. In our tests it moved some heavy elements' by next to nothing, and Bi's in Bi₂Se₃ by over half."], "caution": "Some of these results are doubtful; see the notes after them.", "structure": {"cell": {"a": 3.004, "c": 9.006}, "sites": [["Ir", "1a", 0, 0, 0], ["Ir", "2g", 0, 0, 0.3314], ["Ga", "1d", 0.5, 0.5, 0.5], ["Al", "2h", 0.5, 0.5, 0.1656]], "relaxed_in": "r²SCAN", "starting_structure": "a calculated one from the Alexandria database"}, "values": {"sites": {"Ir1": {"isomer_shift_mm_per_s": -0.54, "quadrupole_splitting_mm_per_s": -0.02}, "Ir2": {"isomer_shift_mm_per_s": -0.91, "quadrupole_splitting_mm_per_s": -0.1, "Vzz_1e21_V_per_m2": -0.66, "asymmetry": 0, "Vzz_axis": "along c"}}, "mean_isomer_shift_mm_per_s": -0.79}, "ground_state": {"method": "r²SCAN", "program": "dft", "energy_above_hull_meV_per_atom": 8, "magnetic_order": "none"}, "notes_on_the_results": {"notes": ["The parameters are for atoms at rest. Velocities are for the γ ray of 73 keV. The splitting has the sign of eQVzz, for the ground level's tabulated quadrupole moment Q of +751 mb (Stone, IAEA, INDC(NDS)-0833, 2021). A site's number counts its element's sites in the structure's order.", "At Ir1, a coarser mesh of k-points changes the quadrupole splitting by 0.02 mm/s.", "So its gradient, in 10²¹ V/m², isn't given as a value: Vzz = −0.127 along c and η = 0.", "At Ir2, a coarser mesh of k-points changes the quadrupole splitting by 0.01 mm/s.", "By Löwdin's projections in the DFT code, Ir1's d orbitals hold 8.20 electrons, and dxy + dx²−y² − (dxz + dyz)/2 − dz² is 0.00, with z along the axis of Vzz; Ir2's d orbitals hold 8.18 electrons, and dxy + dx²−y² − (dxz + dyz)/2 − dz² is 0.00, with z along the axis of Vzz. These counts move charge from anions to cations, so they compare only between sites with like neighbours, and to about 0.03 electron. A positive imbalance makes Vzz more positive, but uneven p orbitals, which aren't counted, often outweigh it.", "The isomer shift is against Ir metal, from the density at the nucleus by a straight line that is fitted to the measured shifts of 7 sites. So few sites make the known error itself unsure, and five of them are complex ions, which we calculated in salts of our own choice."]}, "run_times": {"this_property": ["r²SCAN single point with electric field gradients (6 atoms, 4,704 k-points): 44 s on 4 vCPUs (Intel Xeon).", "r²SCAN single point with electric field gradients on a coarser k-mesh as a check (6 atoms, 2,250 k-points): 40 s on 4 vCPUs (Intel Xeon).", "r²SCAN single point (6 atoms, 1,024 k-points): 10 s on 4 vCPUs (AMD EPYC).", "Together these used 6.3 vCPU-minutes."]}}